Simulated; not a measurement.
{"formula": "LiGe2VO6", "space_group": "P2_1/c", "property": "refractive index and optical absorption", "method": {"name": "r²SCAN+U by independent particles, moved to HSE06's gap, without excitons, local fields, phonons or spin–orbit coupling", "program": "dft", "known_error": "We have no test on magnets, and in our tests on 54 other crystals with direct gaps over 1.2 eV, it missed the refractive index measured below the gap by 3% on average."}, "notes": ["In a magnet one shift for all transitions is crude, and those within an ion's own shell, which colour many such crystals, are missing.", "The onsets share the error of HSE06's gap. In our tests on seven magnetic oxides of Ti or V, HSE06's gap was 0.9 to 2.2 eV wider than the measured one.", "The remaining notes are on the crystal's structure and ground state.", "In our tests on oxides, the gap in r²SCAN with a U missed measured ones by 0.5 eV on average, and was about as often too wide as too narrow.", "r²SCAN+U can choose the wrong magnetic order, or give one to a crystal that really has none."], "caution": "Some of these results are doubtful; see the notes after them.", "values": {"refractive_index_at_long_wavelengths": 1.83, "electronic_permittivity": 3.34, "refractive_index_at_589_nm": 1.86, "refractive_index_at_589_nm_by_polarisation": {"nearly perpendicular to the ab plane": 1.81, "along b": 1.87, "at 10° from a": 1.88}, "birefringence_at_long_wavelengths": 0.058, "birefringence_at_589_nm": 0.067, "abbe_number": 40, "onset_of_direct_absorption_at_1_per_μm_eV": 3.43, "onset_above_band_gap_eV": 0.11, "onset_of_direct_absorption_at_10_per_μm_eV": 5.44, "direct_absorption_at_589_nm_per_μm": 0, "efficiency_of_an_ideal_solar_cell_0.5_μm_thick_by_direct_absorption_percent": 0.7}, "structure": {"cell": {"a": 9.865, "b": 8.745, "c": 5.391, "beta": 108.09}, "sites": [["Li", "4e", 0.2446, 0.0103, 0.2857], ["Ge", "4e", 0.0534, 0.1594, 0.7339], ["Ge", "4e", 0.4537, 0.1569, 0.7129], ["V", "4e", 0.2482, 0.6572, 0.2899], ["O", "4e", 0.1114, 0.1873, 0.4575], ["O", "4e", 0.1348, 0.503, 0.3938], ["O", "4e", 0.1343, 0.6671, 0.8867], ["O", "4e", 0.3596, 0.6651, 0.6847], ["O", "4e", 0.3799, 0.5212, 0.2061], ["O", "4e", 0.3831, 0.2083, 0.3808]], "relaxed_in": "r²SCAN+U (U = 1 eV on V)", "starting_structure": "a measured one from the Crystallography Open Database"}, "ground_state": {"method": "r²SCAN+U", "program": "dft", "energy_above_hull_meV_per_atom": 0, "magnetic_order": "antiferromagnetic"}, "notes_on_the_results": {"notes": ["Every transition is moved up by 1.58 eV, which makes the least direct gap 3.33 eV, as in HSE06. That is also its band gap, to within 0.02 eV.", "The transition across r²SCAN+U's least direct gap, at Γ, is forbidden or nearly so: its Kane energy 2|p|²/m is under 0.01 eV. The first transition at that point whose mean Kane energy is 1 eV or more lies 2.99 eV higher.", "Some polarisation reaches 1 per μm at 3.41 eV, but from 3.69 to 4.45 eV none does, and only at 4.55 eV do they all. The first polarisation lies perpendicular to the bc plane and the last at 39° from a, 21° apart. In between, the strongest absorption falls back to 0.00 per μm, at 3.89 eV.", "Up to 10 eV, the mean ε₂, smoothed by 0.1 eV, has peaks of 1.1 at 5.9 eV and 3.6 at 9.1 eV.", "A weaker band lies below the main absorption, and the onset at 1 per μm may be either's."]}, "run_times": {"this_property": ["HSE06 single point with band energies (40 atoms, 20 k-points, bands at 6 k-points, spin-polarised): 3.4 min on 16 vCPUs (AMD EPYC).", "r²SCAN+U single point with independent-particle optics (40 atoms, 90 k-points, 45-point k-mesh for the optics, 283 bands, k·p interpolation between the k-points, spin-polarised): 2.7 min on 16 vCPUs (AMD EPYC).", "r²SCAN+U single point with independent-particle optics (40 atoms, 90 k-points, 1 k-point for the optics, 74 empty bands, spin-polarised): 4.3 min on 16 vCPUs (AMD EPYC).", "Together these used 2.8 vCPU-hours."]}}